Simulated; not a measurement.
{"formula": "Sm3OsO7", "space_group": "Cmcm", "property": "surface energy and band edges", "of": {"face": "(1 0 1)", "terminations": ["O, with O at 0.54 Å and O at 0.81 Å beneath it as cut", "O, with O at 0.28 Å and O at 0.45 Å beneath it as cut"]}, "method": {"name": "r²SCAN on a slab", "program": "our DFT code"}, "notes": ["The cut breaks 14.5 Sm–O (2.35 to 2.59 Å) and 2.1 Os–O (1.95 Å) bonds per nm², for the two new faces together.", "The slab's two sides differ, so its energy and stress are their means, and any pair of numbers is in the order of the terminations.", "The slab is bare and stoichiometric. A learned potential (PET-OMat) chose its cut and starting positions, from which r²SCAN relaxed it, with its middle held.", "The values leave out spin–orbit coupling.", "The remaining notes are on the crystal's structure and ground state.", "Sm is calculated as trivalent, with its 4f electrons held in the core, so their moment and levels are left out. Its PAW file is pslibrary's, regenerated with an added f projector that was set by agreement with VASP.", "Sm's empty 4f level may really lie below the conduction band, and narrow the gap.", "With spin–orbit coupling a gap in r²SCAN is usually too narrow, so it needn't be nearer the real one than the gap without.", "The ground state's values with spin–orbit coupling are our DFT code's without it, plus the changes that VASP finds in r²SCAN, since our DFT code can't add it with our PAW files that hold 4f electrons in the core.", "The magnetic orders were compared without spin–orbit coupling, which is strong on Os, and can change which is lowest.", "r²SCAN can choose the wrong magnetic order, or give one to a crystal that really has none."], "caution": "The crystal's structure or ground state is in some doubt; see the notes after the results.", "values": {"mean_surface_energy_J_per_m2": null, "ionisation_energy_eV": null, "electron_affinity_eV": null}, "structure": {"cell": {"a": 10.755, "b": 7.398, "c": 7.473}, "sites": [["Sm", "4a", 0, 0, 0], ["Sm", "8g", 0.2252, 0.3, 0.25], ["Os", "4b", 0, 0.5, 0], ["O", "4c", 0, 0.424, 0.25], ["O", "8g", 0.1321, 0.0251, 0.25], ["O", "16h", 0.126, 0.3114, 0.5367]], "relaxed_in": "r²SCAN", "starting_structure": "a measured one from the Crystallography Open Database", "slab": {"atoms": 264, "thickness_A": 18.4, "surface_cell": {"a": 14.8, "b": 15.04, "gamma": 119.5}}}, "ground_state": {"method": "r²SCAN", "program": "our DFT code", "energy_above_hull_meV_per_atom": 5, "magnetic_order_without_4f_moments": "antiferromagnetic"}, "notes_on_the_results": {"notes": ["The slab, or the cell that it's set against, may not have kept the crystal's state of spins and orbitals, since the slab has under a quarter of that cell's gap. More than 3.5 Å below the face, neighbouring atoms move 0.5 Å against each other as the slab relaxes, so it may no longer be a piece of this crystal. So its figures are unreliable, and none is given as a value.", "The remaining notes are on the crystal's structure and ground state.", "The crystal lies 5 meV per atom above another structure of this formula, in space group Pna2_1.", "The ground state's band edges weren't searched for again with spin–orbit coupling, so its gap with that may be too wide.", "Without a U, the gap in r²SCAN of a compound with moments on an open d shell can be several times too narrow."], "on_the_method": {"known_error": "None applies, since it gives no value."}}, "run_times": {"this_property": ["The learned potential PET-OMat, first guess at the structure, which DFT may not use (44 atoms): 10 s on 4 vCPUs (Intel Xeon).", "The learned potential PET-OMat, screening and relaxations of candidate slabs, 4 runs: from 2.0 min (at most 96 atoms, 1 face) to 12 min (at most 200 atoms, 8 faces) on 16 vCPUs, summing to 25 min.", "Our DFT code, r²SCAN single point, 19 runs (spin-polarised): from 23 s (44 atoms, 24 k-points) to 9.7 min (264 atoms, 4 k-points, cell with vacuum) on 16 vCPUs, summing to 74 min.", "Our DFT code, r²SCAN single point, 2 runs (16 k-points, spin-polarised, cell with vacuum): 8.2 min (176 atoms) and 25 min (264 atoms) on 32 vCPUs (AMD EPYC).", "Our DFT code, r²SCAN relaxation in a fixed cell, 6 runs (spin-polarised, cell with vacuum): from 1.9 min (44 atoms, 9 k-points, 7 steps) to 21 min (176 atoms, 4 k-points, 8 steps) on 16 vCPUs (Intel Xeon), summing to 55 min.", "Our DFT code, r²SCAN relaxation in a fixed cell, 3 runs (spin-polarised, cell with vacuum): from 9.1 min (264 atoms, 4 k-points, 8 steps) to 32 min (264 atoms, 9 k-points, 15 steps) on 32 vCPUs, summing to 66 min.", "Our DFT code, r²SCAN single point with band energies (264 atoms, 16 k-points, bands at 14 k-points, spin-polarised, cell with vacuum): 36 min on 32 vCPUs (AMD EPYC).", "Our DFT code, r²SCAN single point with band energies, 4 runs (spin-polarised): from 46 s (44 atoms, 18 k-points, bands at 1 k-point) to 28 min (264 atoms, 4 k-points, bands at 14 k-points, cell with vacuum) on 16 vCPUs (Intel Xeon), summing to 56 min.", "Our DFT code, HSE06 single point with band energies (44 atoms, 18 k-points, bands at 5 k-points, spin-polarised): 17 min on 32 vCPUs (Intel Xeon).", "Our DFT code, HSE06 single point, out of memory (176 atoms, 4 k-points, spin-polarised, cell with vacuum): 3.3 min on 16 vCPUs (Intel Xeon).", "Our DFT code, HSE06 single point, unfinished (88 atoms, 6 k-points, spin-polarised, cell with vacuum): 5.0 h on 32 vCPUs (Intel Xeon).", "Our DFT code, HSE06 single point (44 atoms, 9 k-points, spin-polarised, cell with vacuum): 81 min on 16 vCPUs (Intel Xeon).", "Together these used 320 vCPU-hours.", "These runs were for 4 cuts of its faces together."]}}